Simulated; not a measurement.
{"formula": "LaVO4", "space_group": "I4_1/amd", "property": "point defect", "of": {"defect": "La on V's site"}, "method": {"name": "r²SCAN supercell at one k-point, searched from several starting structures in PBEsol, corrected for its size, and set against HSE06's band edges", "program": "VASP 6.6.1, with our DFT code for the band edges and the permittivity, and pydefect 0.10.1 for the correction", "known_error": "This sort of defect wasn't checked systematically, but donors' levels deeper than 0.1 eV were 0.4 eV from measured ones on average, and anion vacancies' 0.6 eV; formation energies were 0.5 eV off for Schottky and Frenkel pairs, nearly all in halides, and a like calculation of neutral oxygen vacancies was 0.8 eV off."}, "notes": ["Charges from +4 to −2 were calculated, in a supercell of 48 atoms whose images lie 9.9 Å apart. There, at one mean-value k-point, away from Γ, VASP relaxed 19 defect structures with PBEsol, and then, with r²SCAN, the best at each charge that the defect held. A relaxation stops, often at its first step in the second functional, once it is predicted to gain under 4 meV more in the first or 8 meV in the second, and that gain is counted. One that runs out of steps may have up to 50 meV left. The size correction (after Kumagai and Oba) uses a static permittivity of 10.5 to 14.9 by axis.", "Only the nearest neighbours are listed, so longer bonds may be left out.", "The remaining notes are on the crystal's structure and ground state.", "In our tests on thirteen oxides of pentavalent V, the gap in r²SCAN was from 13% narrower than the measured one to 30% wider, and more often wider."], "caution": "Some of these results are doubtful; see the notes after them.", "structure": {"origin_choice": 2, "cell": {"a": 7.468, "c": 6.543}, "sites": [["La", "4a", 0, 0.75, 0.125], ["V", "4b", 0, 0.25, 0.375], ["O", "16h", 0, 0.0731, 0.2088]], "relaxed_in": "r²SCAN", "starting_structure": "a calculated one from the Materials Project"}, "values": {"stable_charges": null, "transition_levels": null}, "ground_state": {"method": "r²SCAN", "program": "our DFT code", "energy_above_hull_meV_per_atom": 0, "magnetic_order": "none"}, "notes_on_the_results": {"notes": ["The band edges are HSE06's, by our DFT code, 4.6 eV apart. Aligned by the mean electrostatic potential, HSE06's valence-band top lies 0.67 eV below r²SCAN's, and its conduction-band bottom 0.49 eV above r²SCAN's, whose gap is 3.42 eV with the supercell's settings. Unless it is said below, a deep level stays put while those edges move, so its depth changes by that edge's shift.", "The defect's levels aren't settled, since at a charge of +4 a run didn't finish or didn't settle.", "The study goes on without counting those runs of the defect, so none of the numbers below is settled. That leaves no calculated state at a charge of +4, though one there may be stable. It may lie far lower, so any formation energy below may be far too high, and any charge beyond those that were calculated is a guess. As the Fermi level rises through the gap, the defect's charge goes from +3 to +1, then −1, then −2. (+3/+1) lies 1.10 eV above the valence-band top and 3.48 eV below the conduction-band bottom. It takes more than one electron at once, but there the charge +2 lies 0.06 eV higher, so near that a negative U isn't shown. (+1/−1) isn't settled: it comes out 1.55 eV above the valence-band top and 3.04 eV below the conduction-band bottom, but would move towards the trapped hole's level by as much as that one is too deep. The crossing (+1/−2) doesn't depend on that, and lies 1.84 eV above the valence-band top. (−1/−2) lies 2.43 eV above the valence-band top and 2.16 eV below the conduction-band bottom: its hole traps itself on and around one O (one with 3 La neighbours). That comes from the closed shell's own orbital, counted from the band edge, which avoids the self-interaction that spreads such a carrier. This level moves with that edge, so HSE06's shift is no part of its depth. In our tests a carrier that spreads this far over its neighbours came out 0.2 to 0.3 eV too deep in a cell of the usual size.", "At a charge of −2, it has 4 O at 2.22 Å, where V had 4 O at 1.71 Å. At a charge of +1, with one unpaired electron and 75% of the atoms' spin on one O, it has 5 O at 2.12 to 2.56 Å, where V had 4 O at 1.71 Å, and lies 1.7 Å off the site, and one O atom has moved 1.5 Å off its site. At a charge of +3, with one unpaired electron and 83% of the atoms' spin on two O, it has 7 O at 2.33 to 2.52 Å, where V had 4 O at 1.71 Å, and lies 1.8 Å off the site, and 2 O atoms have moved 1.5 to 1.7 Å off their sites. At a charge of −1 the defect has the trapped hole. 30% of its orbital is on one O, with 29% on another O and 20% on one La nearby. The first O's 3 bonds to La, of 2.19 to 2.34 Å, change by between −0.11 and +0.10 Å. The O moves 0.28 Å out of the plane of those three.", "Formation energy, not settled: 3.90 eV with the Fermi level in mid-gap (0.90 eV at the valence-band top and −0.55 eV at the conduction-band bottom), under the conditions of growth that favour the defect most, with chemical potentials, counted from the elements at 0 K, of −7.56 eV for La and −7.76 eV for V, in equilibrium with O₂ gas at 1000 K and 1 bar and solid La₂O₃ from the Materials Project. Under the conditions that favour it least, it costs 4.17 eV more. Where the energy is below zero, the defect would form until it had moved the Fermi level.", "At a charge of −1 the defect can capture an electron from the conduction-band bottom, which frees 2.16 eV. Its luminescence isn't settled, since its levels aren't, so these numbers are only for information. The atoms then move, by 6.0 amu^½ Å in mass-weighted distance, and give 0.97 eV to phonons, so the emission peaks at 1.19 eV. Of that relaxation, 0.36 eV is the correction for the cell's size, mostly for the ions' polarisation beyond it. The motion and its forces are only those within the cell. By the forces that set off that motion, the phonons' mean energy is 56 meV, and so the Huang–Rhys factor is 17. That makes the band 0.55 eV wide at half its height in the cold, and 0.62 eV at 300 K. The two states' parabolas cross 0.37 eV up, which is the classical barrier to capture without light. Any error in HSE06's gap passes into these energies.", "At a charge of +4 at least one starting structure didn't settle, or rearranged the whole cell, and is left out. Where La has a partly filled d or f shell, its levels are less sure, since r²SCAN misplaces such a shell."]}, "run_times": {"this_property": ["Our DFT code, r²SCAN single point (12 atoms, 45 k-points): 4 s on 4 vCPUs (AMD EPYC).", "Our DFT code, HSE06 single point with band energies (12 atoms, 3×3×3 k-mesh, bands at 1 k-point): 13 s on 16 vCPUs (AMD EPYC).", "Our DFT code, r²SCAN single point with band energies (12 atoms, 5×5×5 k-mesh, bands at 4 k-points): 5 s on 4 vCPUs (AMD EPYC).", "Our DFT code, r²SCAN DFPT Γ-point phonons, permittivity and Born charges with their ground state (12 atoms, 45 k-points, 45-point k-mesh for the density and further k-points of its own for the field's response): 10 s on 16 vCPUs (AMD EPYC).", "pydefect, finite-size charge corrections, 27 runs: 2 to 4 s each on 4 vCPUs (AMD EPYC), summing to 67 s.", "Its runs, timed or not, include those on the perfect crystal, and any on an element, but not those behind its hull of competing phases."]}}